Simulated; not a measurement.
{"material": "amorphous Ge₁₃S₄₉Se₂₇Te₁₁", "family": "selector and phase-change alloys", "design": {"base": "S", "second": "Ge", "second_percent": 13, "third": "Se", "third_percent": 27, "fourth": "Te", "fourth_percent": 11}, "nominal_atomic_percent": {"Ge": 13.0, "S": 49.0, "Se": 27.0, "Te": 11.0}, "method": "One cell of this glass, which learned potentials quenched from the melt and DFT then relaxed. One cell's values scatter about the glass's. The melts were cooled under a load, which was chosen to bring six trial glasses near their measured densities. So fast a quench leaves more disorder than a real glass has, and the composition may really crystallise or unmix. VASP then calculated the cells in r²SCAN+rVV10 at one k-point, without spin. A cell counts as relaxed if no force is over 0.15 eV/Å. A learned potential proposes how the ions follow a strain or a field, and directions in which it slides are pinned. That can leave one cell's modulus a fifth too high. The moduli are Voigt's averages, an upper bound. Neighbours are counted within 0.4 Å of the sum of their covalent radii but not across four-membered rings, and their means are over the atoms. The mean bond length averages each kind of bond's median. The formation energy is from the elements' crystals and molecules, whose runs had their own cutoff and k-meshes, with no correction. The electrons' responses are plain r²SCAN's. The spectrum is of independent electrons on a finer mesh, with the empty bands raised by HSE06's shift. Tauc's line is fitted where α is 100,000 to 400,000 per cm. The index is at 1550 nm, from that spectrum alone. The index leaves out the defects' absorption, below the Tauc gap or under 0.25 eV in r²SCAN. A nearly gapless cell's index can be a fifth from the others'.", "check_against_measurements": {"summary": "Against measurements on chalcogenide films and glasses, this method's mean error, and its root-mean-square error in a change, were: density 3% low and 4% (32 cases, and 1 with no value); Young's modulus 14% low and 20% (32 cases); index 7% high and 11% (18 cases); dielectric constant κ 4% high and 24% (8 cases, and 2 with no value); Tauc gap 22% low and 29% (27 cases). Over amorphous materials of all sorts, they were 1% high and 2% for 50 bond lengths, and 1% high and 13% for 53 coordination numbers. Between like materials the Tauc gap did no better than predicting no change. There were too few cases to judge dielectric constant κ. No formation energy or thermal conductivity was compared.", "properties": {"density": {"bar": "met", "least_change_taken_as_resolved": "10%"}, "Young's modulus": {"bar": "missed, with an error in a change of 20%, against a bar of 13% and 44% for predicting no change", "least_change_taken_as_resolved": "22%"}, "refractive index": {"bar": "missed, with an error in a change of 11%, against a bar of 3.5% and 22% for predicting no change", "least_change_taken_as_resolved": "13%"}, "mean bond length": {"bar": "missed, with an error in a change of 2.7% among films, against a bar of 2% and 22% for predicting no change", "least_change_taken_as_resolved": "4%"}, "mean coordination number": {"bar": "missed, with an error in a change of 13% (15% among films), against a bar of 10% and 69% for predicting no change", "least_change_taken_as_resolved": "17%"}}, "failed": {"Tauc gap, between like materials": "an error in a change of 29%, against a bar of 9% and 24% for predicting no change"}}, "atoms_in_the_cell": {"Ge": 13, "S": 49, "Se": 27, "Te": 11}, "density_g_per_cm3": 3.372, "youngs_modulus_gpa": 9.804, "mean_coordination": 2.26, "mean_bond_length_angstrom": 2.288, "formation_energy_ev_per_atom": -0.031, "bulk_modulus_gpa": 10.169, "shear_modulus_gpa": 3.66, "failures": [], "structure_from_the_learned_potential": {"cubic_cell_side_angstrom": 14.367, "positions_angstrom": {"Ge": [[6.245, 7.087, 14.342], [4.803, 6.751, 2.474], [11.154, 9.77, 6.313], [11.104, 3.064, 3.478], [14.03, 14.356, 6.379], [10.653, 2.034, 11.989], [7.415, 1.969, 11.25], [0.832, 14.317, 12.366], [0.419, 11.862, 0.096], [14.105, 7.347, 9.629], [7.6, 11.705, 2.355], [10.723, 1.346, 5.909], [1.677, 12.149, 4.825]], "S": [[3.442, 4.076, 12.127], [11.987, 0.104, 7.249], [0.516, 2.051, 11.651], [12.245, 7.624, 10.915], [10.569, 0.898, 3.723], [0.557, 14.087, 0.215], [5.698, 10.759, 3.062], [5.515, 1.315, 12.166], [8.739, 2.62, 12.911], [13.003, 10.425, 8.969], [9.665, 11.136, 7.27], [8.767, 10.141, 1.25], [3.012, 12.873, 3.181], [4.571, 5.716, 0.51], [2.633, 12.977, 6.685], [2.129, 4.323, 3.226], [14.097, 13.199, 4.464], [3.248, 4.919, 4.815], [8.311, 0.031, 10.549], [2.431, 2.302, 2.801], [10.918, 7.74, 7.272], [7.084, 3.579, 9.723], [11.208, 9.834, 4.086], [8.507, 12.378, 4.271], [7.805, 5.909, 13.287], [10.023, 11.377, 0.191], [2.496, 11.024, 14.19], [7.545, 1.517, 5.213], [11.962, 1.283, 13.611], [11.383, 3.481, 5.677], [0.729, 7.267, 12.618], [3.781, 2.297, 1.264], [10.298, 0.506, 10.372], [13.843, 11.033, 1.914], [6.819, 7.662, 2.083], [5.076, 0.466, 8.399], [8.931, 3.768, 8.848], [1.159, 6.18, 10.92], [1.275, 9.925, 5.075], [1.447, 4.756, 7.835], [5.166, 5.347, 4.164], [11.794, 3.65, 10.917], [5.485, 14.011, 1.001], [4.062, 7.789, 11.986], [13.027, 10.777, 6.935], [6.185, 2.736, 6.066], [2.896, 13.622, 11.796], [7.362, 13.338, 0.776], [8.732, 0.849, 6.795]], "Se": [[4.529, 9.61, 7.52], [9.049, 11.934, 12.648], [7.841, 9.865, 7.423], [2.681, 11.438, 12.035], [2.975, 8.198, 2.506], [5.503, 8.99, 13.101], [5.721, 1.644, 2.07], [13.402, 13.191, 11.307], [13.425, 11.184, 12.598], [4.928, 6.894, 10.14], [4.456, 1.4, 6.508], [14.046, 7.157, 1.986], [10.24, 5.034, 10.098], [3.459, 7.845, 8.563], [12.945, 6.712, 12.83], [10.071, 10.584, 10.997], [4.04, 2.409, 10.904], [0.901, 13.183, 8.046], [0.622, 9.549, 9.342], [3.227, 9.046, 4.752], [9.212, 4.137, 2.562], [4.926, 12.495, 4.214], [0.91, 2.685, 8.172], [13.13, 3.084, 2.204], [4.836, 11.216, 9.287], [0.716, 2.017, 5.869], [12.34, 3.371, 0.057]], "Te": [[10.335, 6.294, 1.776], [7.611, 8.62, 5.206], [12.977, 9.05, 0.662], [12.191, 6.677, 3.752], [1.384, 3.421, 13.387], [9.364, 6.514, 5.853], [10.862, 12.211, 3.835], [9.363, 7.724, 12.959], [13.785, 6.057, 7.396], [6.287, 12.761, 7.907], [8.519, 8.643, 10.479]]}}, "structure_relaxed_by_dft": {"cubic_cell_side_angstrom": 14.39, "positions_angstrom": {"Ge": [[5.664, 7.15, 14.054], [4.359, 6.983, 2.331], [11.232, 10.073, 6.402], [11.291, 2.98, 3.329], [14.38, 0.196, 6.661], [10.888, 2.259, 11.942], [7.583, 2.206, 11.276], [1.013, 0.107, 12.587], [0.526, 11.907, 0.197], [13.988, 7.32, 9.577], [7.5, 11.498, 2.189], [11.097, 1.383, 5.891], [1.785, 12.154, 5.21]], "S": [[3.571, 4.263, 11.929], [12.384, 0.625, 7.544], [0.661, 2.219, 11.887], [11.969, 7.529, 10.593], [11.488, 0.786, 3.767], [0.736, 14.134, 0.401], [5.768, 10.528, 3.289], [5.745, 1.563, 12.346], [9.007, 3.105, 12.733], [13.039, 10.663, 9.133], [9.595, 11.397, 7.104], [8.739, 9.949, 1.132], [3.2, 12.707, 3.565], [3.832, 6.051, 0.365], [2.807, 12.947, 7.041], [2.12, 4.228, 3.173], [14.336, 13.366, 4.776], [3.195, 4.965, 4.755], [8.472, 0.206, 10.791], [2.566, 2.281, 2.733], [11.223, 8.08, 7.453], [7.184, 3.619, 9.581], [11.265, 9.866, 4.171], [8.595, 12.504, 3.875], [7.033, 5.713, 13.044], [9.837, 11.288, 14.39], [2.556, 10.999, 14.216], [7.866, 1.194, 5.168], [12.122, 1.646, 13.691], [11.24, 3.596, 5.507], [0.269, 7.431, 12.617], [4.103, 2.368, 1.328], [10.488, 0.516, 10.568], [14.047, 11.026, 2.063], [6.352, 7.833, 1.7], [5.129, 0.278, 8.809], [9.008, 3.473, 8.632], [0.843, 6.201, 11.091], [1.222, 9.98, 5.478], [1.651, 4.947, 7.965], [4.996, 5.611, 3.983], [12.013, 3.684, 10.609], [5.116, 13.643, 1.157], [3.732, 7.841, 11.585], [13.009, 11.226, 7.158], [6.521, 2.315, 6.197], [3.082, 13.77, 12.03], [6.845, 12.868, 0.483], [9.174, 0.478, 6.587]], "Se": [[4.699, 9.611, 7.408], [8.843, 11.652, 12.457], [7.711, 10.138, 7.116], [2.657, 11.606, 12.093], [2.5, 8.345, 2.653], [5.205, 9.035, 12.691], [5.713, 1.183, 2.193], [13.661, 13.383, 11.444], [13.45, 11.371, 12.773], [4.801, 6.801, 9.914], [4.881, 0.896, 6.689], [13.489, 7.051, 1.61], [10.391, 4.893, 9.644], [3.635, 7.629, 8.084], [12.476, 6.982, 12.712], [9.947, 10.221, 10.927], [4.204, 2.432, 10.984], [1.085, 13.313, 8.375], [0.511, 9.531, 9.409], [3.1, 9.038, 4.887], [9.354, 3.414, 2.092], [5.157, 12.291, 4.512], [1.409, 2.822, 8.381], [13.331, 3.393, 2.117], [4.485, 10.855, 9.473], [1.335, 2.044, 6.126], [12.579, 3.761, 14.359]], "Te": [[9.478, 6.035, 2.144], [7.879, 8.55, 5.139], [12.752, 9.353, 0.778], [11.722, 6.618, 3.508], [1.706, 3.681, 13.443], [9.605, 6.683, 6.277], [10.936, 12.155, 3.518], [8.853, 7.259, 12.77], [13.925, 6.008, 7.349], [6.29, 12.586, 9.305], [8.266, 8.446, 10.291]]}}, "run_times": ["melt and quench on a learned NEP in LAMMPS, and an anneal on PET-MAD-S 1.6, 6 runs (100 atoms): 930 to 1,439 s each on 4 vCPUs (AMD EPYC).", "r²SCAN+rVV10 relaxation in VASP, 6 runs (100 atoms): 724 to 2,383 s each on 16 vCPUs (AMD EPYC, Intel Xeon).", "r²SCAN response to a field in VASP, 4 runs (100 atoms): 1,144 to 5,577 s each on 16 vCPUs (AMD EPYC, Intel Xeon).", "r²SCAN+rVV10 force constants in VASP, 4 runs (100 atoms): 406 to 695 s each on 16 vCPUs (AMD EPYC, Intel Xeon).", "r²SCAN+rVV10 elastic constants in VASP, 6 runs (100 atoms): 953 to 1,680 s each on 16 vCPUs (AMD EPYC, Intel Xeon).", "HSE06 levels in VASP, 4 runs (100 atoms): 155 to 316 s each on 16 vCPUs (AMD EPYC, Intel Xeon).", "r²SCAN optical spectrum in VASP, 4 runs (100 atoms): 474 to 892 s each on 16 vCPUs (AMD EPYC, Intel Xeon)."]}